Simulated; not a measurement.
{"formula": "LaCoH6", "space_group": "R-3m", "property": "electric field gradients and quadrupole couplings", "method": {"name": "r²SCAN", "program": "dft", "known_error": "In our tests on 74 crystals, 83 quadrupole couplings of various elements lay typically 10% from the measured ones, and within 25% four times in five, though small ones can be far off."}, "notes": ["The gradients are for atoms at rest. Vzz is the tensor's principal value of largest size. A coupling is the size of eQVzz/h, for the isotope's tabulated quadrupole moment Q (Stone, IAEA, INDC(NDS)-0833, 2021).", "Our tests had no ²H.", "The remaining notes are on the crystal's structure and ground state.", "The gap in r²SCAN is typically 20 to 30% too narrow, by our tests."], "structure": {"cell": {"a": 4.535, "c": 11.36}, "sites": [["La", "3a", 0, 0, 0], ["Co", "3b", 0, 0, 0.5], ["H", "18h", 0.1618, 0.8382, 0.4272]], "relaxed_in": "r²SCAN", "starting_structure": "a calculated one, made by putting other elements into a structure from the Materials Project or the Crystallography Open Database and relaxing it with the learned potential PET-OMat"}, "values": {"sites": {"La": {"Vzz_1e21_V_per_m2": 6.65, "asymmetry": 0.0, "isotope": "139La", "quadrupole_coupling_size_MHz": 33.1, "highest_NQR_line_MHz": 7.1}, "Co": {"Vzz_1e21_V_per_m2": -2.21, "asymmetry": 0.0, "Vzz_axis": "along c", "isotope": "59Co", "quadrupole_coupling_size_MHz": 22.4, "highest_NQR_line_MHz": 4.81}, "H": {"Vzz_1e21_V_per_m2": 1.07, "asymmetry": 0.35, "isotope": "2H", "quadrupole_coupling_size_MHz": 0.074, "highest_NQR_line_MHz": 0.062}}}, "ground_state": {"method": "r²SCAN", "program": "dft", "energy_above_hull_meV_per_atom": 0, "magnetic_order": "none"}, "notes_on_the_results": {"notes": ["By Löwdin's projections, Co's d orbitals hold 7.89 electrons, and dxy + dx²−y² − (dxz + dyz)/2 − dz² is −0.07, with z along the axis of Vzz. These counts move charge from anions to cations, so they compare only between sites with like neighbours, and to about 0.03 electron. A positive imbalance makes Vzz more positive, but uneven p orbitals, which aren't counted, often outweigh it."]}, "run_times": {"this_property": ["r²SCAN single point with electric field gradients (8 atoms, 8×8×8 k-mesh): 6 s on 4 vCPUs (Intel Xeon).", "r²SCAN single point (8 atoms, 8×8×8 k-mesh): 9 s on 4 vCPUs (Intel Xeon).", "Together these used 60 vCPU-seconds."]}}